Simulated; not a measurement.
{"subject": "a clean grain boundary", "material": "MgO (rock salt)", "boundary": "Σ75 (7-51)[11-2] symmetric tilt boundary", "method": "Plane-wave PAW DFT in our DFT code, at 0 K, without vibrations or spin–orbit coupling. The cell is a periodic bicrystal of 124 atoms, with two equivalent boundaries about 16 Å apart. r²SCAN relaxed its atoms (to 0.01 eV/Å, from a shaken start in place of the program's test for saddles) and its third vector, with the other two held at r²SCAN's bulk lattice. The boundary's energy is the bicrystal's excess over the perfect crystal, on the same k-points in the plane. The work of separation is the energy to part one boundary into two faces in 2 times its repeat (as those in its own had no gap), so it has no plastic work and no larger reconstruction. The faces are as the cut leaves them, and may keep part of the boundary. r²SCAN relaxed the faces on a coarser mesh, and their energy is on one as fine as the bicrystal's. The values in HSE06 and PBEsol are single points on r²SCAN's structures, scaled evenly to each method's own bulk volume. The bicrystal's mesh has 12 k-points (8 in HSE06), a Gaussian smearing of 0.01 eV is extrapolated to none, and the smooth cutoff's middle is 540 eV in r²SCAN, 510 eV in HSE06 and 510 eV in PBEsol. The search for lower electronic states was on for these energies.", "search": "Potentials only proposed the structures. 459 trials, many with annealing, varied the grains' slide and the boundary's number of atoms, in repeats of up to 2 coincidence cells, at the crystal's own composition. Most ran on the learned potential NEP89, and the learned potential PET-MAD ranked the best. The first two searches, which were independent, ended on the same energy. r²SCAN relaxed 4 candidates, and this is the lowest that ended soundly, or the simplest within 0.003 J/m² plus 0.7% of it. The cut is the weakest that the potential found among 135 flat and wavy ones.", "lab_check": "Too few measurements could be compared to pass or fail our energies of oxides' boundaries. The mean error of r²SCAN was 0.83 J/m² for 2 loosely measured polycrystals, MgO and Al₂O₃ (45% of their size). Two or three ordered boundaries stood for each.", "our_tests": "These are of samples from all our crystals. Of 62 boundaries searched again, about three times as long and from other seeds, 4 fell by 3 to 5% in energy and no other by over 1%. In 30, grains 1.7 times as thick changed the energy by 1.3% on average (at most 6.5%), and the excess volume by 0.03 Å (10% of its mean). Relaxing 13 again, with no symmetry and the program's own tolerances and test for saddles, left 12 within 0.5%, while one grain of the other transformed. On six, VASP's r²SCAN was within 3% of our DFT code's in the work of separation, and in the energy within 4%, or 0.003 J/m² for a twin of 0.02.", "doubts": ["Its work of separation is an upper bound, as a larger repeat or a further search may find a weaker cut.", "Some of these results are doubtful; see the notes after them."], "geometry": {"relation": "The upper grain is the lower one turned by 180° about the boundary's normal.", "disorientation_deg": 23.1, "lower_grain's_directions": {"x": "[11-2]", "y": "[354]"}, "r²SCAN_lattice_constants_A": [4.204, 4.204, 4.204], "in_series": ["symmetric tilt about [11-2], at 23.1° (the tilt angle, which is 0° on (1-10))"]}, "boundary_energy_J_m2": {"r²SCAN": 2.262, "HSE06": 2.214, "PBEsol": 2.126}, "work_of_separation_J_m2": {"r²SCAN": 1.94, "HSE06": 1.71, "PBEsol": 1.81}, "agreement": "The methods agree on the sign of the boundary's energy, and span 6% of r²SCAN's value. The methods agree on the sign of the work of separation, and span 12% of r²SCAN's value.", "r²SCAN_plain_faces": {"about": "r²SCAN relaxed the perfect crystal's slab, 14 Å thick or more and in its smallest repeat, at the flat cut on this plane that the potential found weakest. Where the grains' planes differ, it's the mean of their two slabs. Those faces may be polar, and then lie far above the reconstructed ones that a real crystal would have. The work to those faces is the work of that cleaving less the boundary's energy.", "work_of_cleaving_the_perfect_crystal_J_m2": 5.5, "work_of_separation_to_those_faces_J_m2": 3.24}, "r²SCAN_form": {"about": "A bond joins unlike atoms within 2.63 Å, so any between like atoms go uncounted. An atom is disturbed if its nearest shells, of twelve or more atoms, lie, as a root mean square, over a tenth of the shortest bond from their places in either grain. A hole's radius is the distance from its middle to the nearest nucleus. Counts are for one boundary.", "excess_volume_A3_per_A2": 0.46, "repeat_in_coincidence_cells": 1, "repeat's_area_A2": 38.3, "the_boundary's_plane_is": "no mirror or glide plane", "disturbed_atoms_per_nm2": 57.5, "net_bonds_missing_per_nm2": 13.1, "bonds_cut_in_separation_per_nm2": 24.8, "shortest_distances_A": {"bicrystal": {"Mg–Mg": 2.57, "Mg–O": 1.88, "O–O": 2.78}, "bulk": {"Mg–Mg": 2.97, "Mg–O": 2.1, "O–O": 2.97}}, "roomiest_hole's_radius_A": {"bicrystal": 2.19, "bulk": 1.82}}, "r²SCAN_sites": {"about": "The 12 most disturbed of the boundary's unlike sites, and then the bulk's.", "columns": ["element", "height_over_the_boundary_A", "in_each_repeat", "bonds", "shortest_bond_A", "mean_bond_A", "voronoi_volume_A3", "bader_charge_e"], "rows": [["Mg", 0.83, 1, 4, 1.88, 1.91, 10.1, 1.71], ["O", -0.5, 1, 5, 1.88, 1.97, 9.5, -1.72], ["Mg", -1.71, 1, 5, 1.95, 2.04, 9.9, 1.72], ["O", 0.95, 1, 5, 1.95, 1.99, 9.8, -1.72], ["O", -0.86, 1, 5, 2.08, 2.24, 13.0, -1.72], ["O", 1.56, 1, 5, 1.9, 2.1, 11.0, -1.75], ["Mg", -0.75, 1, 5, 2.06, 2.15, 11.7, 1.75], ["Mg", 2.03, 1, 5, 1.95, 2.05, 10.7, 1.73], ["O", -1.9, 1, 5, 1.97, 2.03, 10.3, -1.72], ["Mg", 0.9, 1, 6, 2.03, 2.1, 9.2, 1.74], ["Mg", 0.98, 1, 6, 2.07, 2.22, 11.0, 1.75], ["Mg", -0.58, 1, 6, 2.01, 2.08, 9.0, 1.74], ["Mg", "bulk", null, 6, 2.1, 2.1, 9.3, 1.74], ["O", "bulk", null, 6, 2.1, 2.1, 9.3, -1.74]]}, "band_edges_eV": {"about": "The bicrystal's levels are of its sampled k-points alone, which can miss their extremes by tenths of an eV, and a level within about 0.05 eV of an edge can't be told from it. The grains' edges are the perfect crystal's, aligned by the potentials at the atoms in their middles, and where the grains differ, the edge nearer to midgap is taken, and their offset alone narrows the cell's gap. A level beyond its edge, or a gap wider than the crystal's, comes from that sampling or the thin grains, and means only that no level was found in the gap there.", "r²SCAN": {"gap": 4.32, "the_perfect_crystal's_gap": 5.69, "highest_filled_level_over_the_valence_edge": 0.33, "lowest_empty_level_over_the_conduction_edge": -0.95, "upper_grain's_edges_over_the_lower's": -0.09}, "HSE06": {"gap": 5.22, "the_perfect_crystal's_gap": 6.55, "highest_filled_level_over_the_valence_edge": 0.29, "lowest_empty_level_over_the_conduction_edge": -0.95, "upper_grain's_edges_over_the_lower's": -0.09}, "PBEsol": {"gap": 3.47, "the_perfect_crystal's_gap": 4.62, "highest_filled_level_over_the_valence_edge": 0.3, "lowest_empty_level_over_the_conduction_edge": -0.76, "upper_grain's_edges_over_the_lower's": -0.08}}, "r²SCAN_other_forms": [{"repeat_in_coincidence_cells": 1, "boundary_energy_J_m2": 2.361, "excess_volume_A3_per_A2": 0.46}, {"repeat_in_coincidence_cells": 2, "boundary_energy_J_m2": 2.395, "excess_volume_A3_per_A2": 0.48}], "r²SCAN_structure": {"about": "The relaxed bicrystal, in Cartesian Å. One boundary lies at z = 15.50, and the other at about -1.", "cell": [[5.149, 0.0, 0.0], [-2.574, 7.431, 0.0], [-0.993, 2.061, 31.005]], "atoms": ["O -0.10 1.37 0.04", "Mg 1.62 0.13 0.04", "Mg 3.26 2.52 0.22", "O 1.50 3.69 0.33", "Mg 0.06 5.07 1.18", "O -1.67 6.23 1.37", "Mg 1.73 7.35 1.43", "O 2.52 1.19 1.62", "Mg 0.78 2.35 1.74", "O -0.91 3.53 2.01", "Mg 2.62 4.75 2.36", "O 0.90 5.91 2.73", "Mg -0.87 7.15 2.92", "O -0.03 0.91 3.09", "Mg 3.40 2.08 3.29", "O 1.70 3.28 3.53", "Mg 0.01 4.45 3.90", "O -1.70 5.63 4.14", "Mg 1.73 6.83 4.35", "O 2.57 0.60 4.57", "Mg 0.85 1.79 4.78", "O -0.86 2.97 5.03", "Mg 2.58 4.16 5.29", "O 0.87 5.34 5.58", "Mg -0.86 6.54 5.80", "O -2.58 7.73 6.02", "Mg 3.43 1.49 6.25", "O 1.71 2.68 6.49", "Mg 0.00 3.86 6.77", "O -1.71 5.05 7.02", "Mg 1.72 6.24 7.26", "O 0.00 7.43 7.49", "Mg 0.85 1.19 7.71", "O -0.86 2.38 7.95", "Mg 2.57 3.57 8.20", "O 0.86 4.75 8.48", "Mg -0.85 5.94 8.72", "O 2.58 7.13 8.95", "Mg 3.43 0.90 9.17", "O 1.71 2.09 9.39", "Mg 0.00 3.27 9.68", "O 3.44 4.46 9.94", "Mg 1.73 5.64 10.19", "O 0.01 6.83 10.40", "Mg -1.73 8.03 10.62", "O 4.27 1.80 10.83", "Mg 2.56 2.98 11.07", "O 0.88 4.15 11.44", "Mg -0.83 5.35 11.68", "O 2.61 6.52 11.88", "Mg 0.87 7.71 12.05", "O 1.68 1.52 12.24", "Mg -0.04 2.68 12.61", "O 3.49 3.90 12.96", "Mg 1.79 5.09 13.23", "O 0.05 6.24 13.35", "Mg -1.73 7.51 13.54", "O 4.24 1.21 13.60", "Mg 2.51 2.36 13.79", "O 1.07 3.74 14.64", "Mg -0.68 4.91 14.75", "Mg 0.95 7.30 14.93", "O 2.67 6.06 14.93", "O -0.73 8.39 15.01", "Mg 2.65 2.01 16.33", "Mg -1.72 7.29 16.40", "O 1.70 8.37 16.45", "Mg 1.78 4.89 16.48", "O 0.02 5.98 16.50", "O 3.36 3.62 17.06", "Mg -0.10 2.36 17.53", "O 1.65 1.23 17.78", "Mg 0.85 7.36 17.93", "O 2.57 6.23 18.06", "Mg -0.89 5.06 18.22", "O 0.77 3.85 18.55", "Mg 2.48 2.71 18.95", "O 4.21 1.50 19.18", "Mg -1.77 7.71 19.37", "O -0.04 6.51 19.55", "Mg 1.67 5.32 19.76", "O 3.36 4.16 20.06", "Mg -0.08 2.98 20.35", "O 1.64 1.78 20.60", "Mg 0.79 8.02 20.81", "O 2.52 6.82 21.02", "Mg -0.92 5.63 21.26", "O 0.79 4.45 21.52", "Mg 2.50 3.27 21.80", "O 4.22 2.08 22.04", "Mg -1.78 8.31 22.26", "O -0.06 7.12 22.48", "Mg 1.65 5.93 22.72", "O -1.78 4.75 22.99", "Mg -0.07 3.56 23.25", "O 1.65 2.37 23.49", "Mg 0.79 8.61 23.71", "O -2.64 7.41 23.93", "Mg -0.92 6.23 24.18", "O 0.79 5.04 24.46", "Mg 2.50 3.86 24.72", "O -0.93 2.67 24.95", "Mg -1.79 8.91 25.16", "O -0.06 7.71 25.38", "Mg 1.66 6.52 25.63", "O -1.78 5.34 25.91", "Mg -0.09 4.17 26.21", "O 1.63 2.98 26.42", "Mg 3.35 1.78 26.61", "O -2.63 7.99 26.80", "Mg -0.90 6.78 27.03", "O 0.81 5.64 27.42", "Mg 2.47 4.43 27.76", "O -0.99 3.26 27.91", "Mg 0.73 2.13 28.04", "O -0.07 8.26 28.19", "Mg 1.68 7.13 28.44", "O -1.77 5.87 28.91", "O 1.56 3.51 29.48", "Mg -0.20 4.60 29.50", "O -2.69 8.55 29.52", "Mg 3.30 2.20 29.58", "Mg -1.06 7.48 29.64", "O -0.26 8.54 30.97"]}, "notes_on_the_results": {"doubts": ["Its faces are lower in a repeat twice as long, in which polar ones can be neutral, and the work is to those. "]}, "run_times": ["search for the boundary's low forms, on the learned potential NEP89 (in LAMMPS) and the learned potential PET-MAD, 2 runs: 491 to 527 s each on 16 vCPUs (AMD EPYC).", "r²SCAN relaxation of the bulk, in our DFT code (2 atoms): 5 s on 16 vCPUs (AMD EPYC).", "r²SCAN relaxation of one form of the boundary, with single points of it and of the perfect crystal, in our DFT code, 3 runs (124 to 126 atoms): 83 to 253 s each on 16 vCPUs (AMD EPYC, Intel Xeon).", "r²SCAN relaxation of one form of the boundary, with single points of it and of the perfect crystal, in our DFT code (244 atoms): 219 s on 32 vCPUs (Intel Xeon).", "r²SCAN single points of the bicrystal and the perfect crystal, in our DFT code (124 atoms): 439 s on 16 vCPUs (Intel Xeon).", "search for the weakest cut, on the learned potential PET-MAD, 2 runs (124 to 248 atoms): 95 to 156 s each on 16 vCPUs (AMD EPYC, Intel Xeon).", "r²SCAN relaxation and single point of the cleaved cell, in our DFT code, 2 runs (124 atoms): 1,768 to 2,968 s each on 16 vCPUs (AMD EPYC, Intel Xeon).", "r²SCAN relaxation and single point of the cleaved cell, in our DFT code, 2 runs (58 to 248 atoms): 21 to 44 s each on one H100.", "HSE06 relaxation of the bulk, in our DFT code (2 atoms): 25 s on 16 vCPUs (AMD EPYC).", "HSE06 single points of the bicrystal and the perfect crystal, in our DFT code (124 atoms): 55 s on one H100.", "HSE06 single point of the cleaved cell, in our DFT code (248 atoms): 115 s on one H100.", "PBEsol relaxation of the bulk, in our DFT code (2 atoms): 5 s on 16 vCPUs (AMD EPYC).", "PBEsol single points of the bicrystal and the perfect crystal, in our DFT code (124 atoms): 15 s on one H100.", "PBEsol single point of the cleaved cell, in our DFT code (248 atoms): 14 s on one H100.", "r²SCAN single points of the bicrystal and the perfect crystal, in our DFT code, 2 runs (124 to 244 atoms): 14 to 17 s each on one H100.", "search for the perfect crystal's weakest flat cut, on the learned potential PET-MAD (58 atoms): 23 s on 8 vCPUs (AMD EPYC)."]}